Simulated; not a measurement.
{"formula": "MgFeB4", "space_group": "Pbam", "property": "plasma frequency and Fermi velocity", "method": {"name": "r²SCAN", "program": "The DFT code and BoltzTraP2 26.3.1", "known_error": "In our tests on 28 metals, its plasma frequencies missed the measured ones by 13% in the median and were mostly too high, most of all in the magnets Fe and FeSn, at 1.7 and 2.6 times the measured."}, "notes": ["These are the figures of the magnetic order that is given, and can change much with that order.", "The remaining notes are on the crystal's structure and ground state.", "r²SCAN can give a metal moments that are too large, or that the real one lacks, and can choose the wrong order."], "caution": "Some of these results are doubtful; see the notes after them.", "structure": {"cell": {"a": 5.78, "b": 11.109, "c": 3.167}, "sites": [["Mg", "4g", 0.1259, 0.1506, 0], ["Fe", "4g", 0.1307, 0.4156, 0], ["B", "4h", 0.0217, 0.6944, 0.5], ["B", "4h", 0.1148, 0.5491, 0.5], ["B", "4h", 0.1348, 0.9693, 0.5], ["B", "4h", 0.2131, 0.8157, 0.5]], "relaxed_in": "r²SCAN", "starting_structure": "a calculated one from the Open Quantum Materials Database"}, "values": {"plasma_frequency_eV": null, "rms_fermi_velocity_1e5_m_per_s": null, "resistivity_times_mean_free_path_1e-16_ohm_m2": null}, "ground_state": {"method": "r²SCAN", "program": "dft", "energy_above_hull_meV_per_atom": 0, "magnetic_order": "antiferromagnetic"}, "notes_on_the_results": {"notes": ["BoltzTraP2 interpolated the bands from 1573 irreducible k-points. The sums over the Fermi surface are at 300 K, without spin–orbit coupling. The plasma frequency is Drude's, unscreened. All electrons are taken to have one mean free path λ, which isn't calculated. Correlations that make electrons heavier are left out. The figures below failed a check, so they are only a guide, and aren't given as values.", "The plasma frequency is 0.49 eV along b, 0.46 along a and 0.21 along c, with a root mean square of 0.41. The root-mean-square velocity is 2.05 × 10⁵ m/s. On their own k-mesh, these sums have 0.013 states per eV and atom at the Fermi level.", "The resistivity times λ is 508 × 10⁻¹⁶ Ω m² along b, 565 along a and 2600 along c, with a harmonic mean of 728. A product of over 999 isn't given as a value, since it is only rough, and the k-mesh's noise can make it far too low.", "With under 0.02 states per eV and atom at the Fermi level the sums are unsure, since the k-meshes may miss or misjudge such small pockets of carriers."]}, "run_times": {"this_property": ["r²SCAN single point with band energies, 14 runs (48 atoms, 216 k-points, spin-polarised): from 50 s (bands at 42 k-points) to 2.5 min (bands at 320 k-points) on 16 vCPUs (AMD EPYC), summing to 24 min.", "BoltzTraP2, band interpolation and Boltzmann transport, 5 runs (48 atoms, 14 bands): from 3 s (42 irreducible k-points) to 19 s (1,573 irreducible k-points) on 4 vCPUs (AMD EPYC), summing to 38 s.", "Together these used 6.5 vCPU-hours."]}}